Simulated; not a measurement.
{"formula": "MgWO4", "space_group": "P2/c", "property": "relaxed structure and ground state", "method": {"name": "BEEF-vdW", "program": "VASP 6.6.1", "in_general": "The crystal is relaxed with density functional theory in VASP, a plane-wave PAW code, using BEEF-vdW, a nonlocal van der Waals functional that was trained on molecules, solids and surfaces, with spin. DFT starts from a learned potential's guess (PET-MAD or PET-OMat) where that lies near the starting structure, and from the starting structure too where the guess goes far. A few collinear magnetic orders are tried wherever a moment survives, and the relaxation keeps the starting symmetry unless such an order lowers it. All this is at 0 K, for perfectly ordered crystals, without zero-point energy, spin–orbit coupling or a Hubbard U. VASP gives the energies, forces and stresses, and our own optimiser moves the atoms and the cell, with the stress corrected for the finite cutoff."}, "structure": {"cell": {"a": 4.747, "b": 5.78, "c": 4.985, "beta": 90.56}, "sites": [["Mg", "2e", 0, 0.173, 0.25], ["W", "2f", 0.5, 0.682, 0.25], ["O", "4g", 0.2442, 0.125, 0.6006], ["O", "4g", 0.2852, 0.392, 0.0619]], "relaxed_in": "BEEF-vdW", "starting_structure": "a measured one from the Crystallography Open Database", "before_relaxation": {"space_group": "P2/c", "cell": {"a": 4.695, "b": 5.683, "c": 4.937, "beta": 90.93}, "sites": [["Mg", "2e", 0, 0.175, 0.25], ["W", "2f", 0.5, 0.6818, 0.25], ["O", "4g", 0.245, 0.123, 0.599], ["O", "4g", 0.28, 0.394, 0.065]]}}, "values": {"volume_Å3_per_atom": 11.4, "density_g_per_cm3": 6.61, "formation_energy_eV_per_atom": -2.463, "band_gap_eV": 3.34, "least_direct_gap_eV": 3.4, "magnetic_order": "none"}, "measured": ["Measured at an unlisted temperature: a = 4.695 Å, b = 5.683 Å, c = 4.937 Å and β = 90.93° (Zeitschrift für Kristallographie 207, 193, 1993; COD 9013903). The relaxed volume is 3.8% larger. In the measured cell, the relaxed fractional coordinates put every atom within 0.04 Å of its measured place."], "notes_on_the_results": {"notes": ["Relaxed MgWO₄: space group P2/c, 12 atoms in the primitive cell, 11.40 Å³ per atom, 6.61 g/cm³", "Neighbours: Mg has 6 O (2 at 2.08, 2 at 2.11 and 2 at 2.21 Å) [MgO₆ octahedron, angles 78 to 105°]. W has 6 O (2 at 1.80, 2 at 1.92 and 2 at 2.17 Å) [WO₆ octahedron, uneven bonds, angles 74 to 104°]. O1 has 1 W at 1.80 Å and 2 Mg at 2.11 and 2.21 Å. O2 has 2 W at 1.92 and 2.17 Å and 1 Mg at 2.08 Å. The shortest Mg–Mg distance is 3.20 Å, W–W 3.26 Å and Mg–W 3.53 Å.", "Formation energy: −2.463 eV per atom, from hcp Mg (space group P6_3/mmc), bcc W (space group Im-3m) and O₂ molecules.", "Magnetism: no moments survive from a start with parallel spins.", "Band gap (BEEF-vdW): 3.34 eV, indirect, from the zone-boundary point k = (0.5, 0, 0) to the zone-boundary point k = (0, 0.5, 0). The least direct gap is 3.40 eV, at the zone-boundary point k = (0, 0.5, 0). Here k is in the reciprocal axes of the conventional cell."]}, "run_times": {"this_calculation": ["VASP, BEEF-vdW single point, 2 runs (12 atoms): 82 s (36 k-points, spin-polarised, light settings) and 2.2 min (144 k-points) on 16 vCPUs (AMD EPYC).", "The learned potential PET-OMat, finite-difference Hessian to precondition DFT's relaxation (12 atoms): 9 s on 4 vCPUs (AMD EPYC).", "VASP, BEEF-vdW relaxation (12 atoms, 36 k-points, 4 steps): 2.8 min on 16 vCPUs (AMD EPYC).", "VASP, BEEF-vdW single point with band energies (12 atoms, 72 k-points, bands at 202 k-points): 2.7 min on 16 vCPUs (AMD EPYC).", "Together these used 2.4 vCPU-hours."]}}